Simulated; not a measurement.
{"formula": "C15H8O4", "space_group": "P-1", "property": "refractive index and optical absorption", "method": {"name": "r²SCAN+rVV10 by independent particles, moved to HSE06's gap, without excitons, local fields, phonons or spin–orbit coupling", "program": "dft", "known_error": "In our tests on three crystals of molecules or rare-gas atoms the refractive index was 6 to 9% too high, partly because their relaxed cells are denser than the measured ones."}, "notes": ["Local fields, which are strong in a molecule or a molecular ion, would lower the index most along its bonds, and can halve the birefringence, though they hardly changed a carbonate's.", "The onsets rest on HSE06's gap, which is too narrow in such crystals, and leave out excitons, which lower a real edge and so take back much of that error, or reverse it. In our two tests, that gap lay 0.3 and 0.4 eV above the measured edge of absorption.", "Coordinates of k are in the reciprocal axes of the conventional cell."], "caution": "The crystal's structure or ground state is in some doubt; see the notes after the results.", "values": {"refractive_index_at_long_wavelengths": 1.98, "electronic_permittivity": 3.92, "refractive_index_at_589_nm": 2.14, "refractive_index_at_589_nm_by_polarisation": {"nearly perpendicular to the bc plane": 1.55, "at 12° from b": 2.29, "at 15° from c": 2.46}, "birefringence_at_long_wavelengths": 0.713, "birefringence_at_589_nm": 0.908, "abbe_number": null, "onset_of_direct_absorption_at_1_per_μm_eV": 2.53, "onset_above_band_gap_eV": 0.19, "onset_of_direct_absorption_at_10_per_μm_eV": 3.17, "direct_absorption_at_589_nm_per_μm": 0, "efficiency_of_an_ideal_solar_cell_0.5_μm_thick_by_direct_absorption_percent": 11.1}, "structure": {"cell": {"a": 6.743, "b": 8.01, "c": 10.67, "alpha": 86.38, "beta": 82.93, "gamma": 64.83}, "sites": [["C", "2i", 0.187, 0.36, 0.2967], ["C", "2i", 0.2145, 0.5135, 0.0918], ["C", "2i", 0.2156, 0.508, 0.2225], ["C", "2i", 0.2372, 0.6575, 0.8818], ["C", "2i", 0.2365, 0.6563, 0.0199], ["C", "2i", 0.243, 0.6482, 0.283], ["C", "2i", 0.2496, 0.8243, 0.679], ["C", "2i", 0.2548, 0.8156, 0.8096], ["C", "2i", 0.258, 0.7977, 0.0816], ["C", "2i", 0.2631, 0.7929, 0.2111], ["C", "2i", 0.2668, 0.9709, 0.6094], ["C", "2i", 0.2682, 0.9588, 0.0089], ["C", "2i", 0.2746, 0.9576, 0.8704], ["C", "2i", 0.2903, 0.11, 0.6698], ["C", "2i", 0.2928, 0.104, 0.7997], ["H", "2i", 0.1736, 0.2523, 0.2439], ["H", "2i", 0.1969, 0.4041, 0.046], ["H", "2i", 0.2326, 0.7151, 0.6331], ["H", "2i", 0.2184, 0.538, 0.4404], ["H", "2i", 0.2607, 0.978, 0.5081], ["H", "2i", 0.279, 0.9028, 0.2568], ["H", "2i", 0.3025, 0.2244, 0.615], ["H", "2i", 0.3043, 0.2144, 0.8474], ["O", "2i", 0.1794, 0.3519, 0.4129], ["O", "2i", 0.2256, 0.5313, 0.8279], ["O", "2i", 0.2472, 0.6457, 0.4072], ["O", "2i", 0.2642, 0.0904, 0.0637]], "relaxed_in": "r²SCAN+rVV10", "starting_structure": "a measured one from the Crystallography Open Database"}, "ground_state": {"method": "r²SCAN+rVV10", "program": "dft", "energy_above_hull_meV_per_atom": 247, "magnetic_order": "none"}, "notes_on_the_results": {"notes": ["Every transition is moved up by 0.68 eV, which makes the least direct gap 2.44 eV, as in HSE06. The band gap in HSE06 is 2.34 eV, and without phonons nothing is absorbed between the two.", "The transition across r²SCAN+rVV10's least direct gap, at the zone-boundary point k = (0.5, 0, 0), is forbidden or nearly so: its Kane energy 2|p|²/m is under 0.01 eV. The first transition at that point whose mean Kane energy is 1 eV or more lies 0.84 eV higher.", "Some polarisation reaches 1 per μm at 2.47 eV, and at 3.25 eV all of them do, a spread of 0.77 eV. The first polarisation lies at 21° from b and the last nearly perpendicular to the bc plane, 71° apart.", "Up to 9 eV, the mean ε₂, smoothed by 0.1 eV, has peaks of 5.8 at 3.9 eV, 4.4 at 4.6 eV, 2.1 at 5.4 eV and 1.5 at 8.1 eV.", "The mean index rises by 0.2237 from 656 to 486 nm, for an Abbe number of 5.1, which doesn't count, since the crystal absorbs at or near those wavelengths.", "Sunlight (AM1.5G) offers 8.3 mA/cm² above the band gap of 2.34 eV, of which a film 500 nm thick on a mirror, with no reflection at its front, absorbs 5.9 by direct transitions. With only the radiative loss of a perfect absorber with that gap, a film's efficiency would be 11.1%.", "The remaining notes are on the crystal's structure and ground state.", "In our tests on crystals of molecules, so narrow a gap in r²SCAN+rVV10 was typically 25 to 40% narrower than HSE06's, which may itself be too narrow."]}, "run_times": {"this_property": ["HSE06 single point with band energies (54 atoms, 24 k-points, bands at 4 k-points): 25 s on 32 vCPUs (AMD EPYC).", "r²SCAN+rVV10 single point with independent-particle optics (54 atoms, 48 k-points, 24-point k-mesh for the optics, 220 bands, k·p interpolation between the k-points): 46 s on 16 vCPUs (AMD EPYC).", "r²SCAN+rVV10 single point with independent-particle optics (54 atoms, 48 k-points, 1 k-point for the optics, 70 empty bands): 33 s on 16 vCPUs (AMD EPYC).", "Together these used 34 vCPU-minutes."]}}